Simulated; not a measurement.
{"conductor": "Ir (fcc)", "space_group": "Fm-3m (225)", "shape": "a free-standing wire along [110]", "atoms_in_the_bare_cut's_repeat": "Ir14", "nominal_diameter_nm_at_r²SCAN's_lattice": 0.97, "series": ["The wires of Ir (fcc) along [110]"], "about": "The ballistic conductance counts the channels that are open along the current, with the atoms at rest. It's the most that this perfect periodic structure could pass, with ideal contacts, and isn't a resistivity: a real line conducts far less once it's longer than a mean free path, and roughness can scatter its surface's states most.", "method": "Plane-wave PAW DFT in VASP, in r²SCAN, PBEsol and RPBE, at 450 eV, with the datasets Ir, about 11 Å of vacuum and no dipole correction. The structure is r²SCAN's, and in PBEsol and RPBE it's scaled evenly to that method's own bulk volume, without being relaxed again. The self-consistent run, which gives the work function, has a Gaussian smearing of 0.06 eV, and k-points that span 60 Å or more. In its fixed potential we took the bands and their slopes at 72 k-points in r²SCAN, on a mesh that is 3 times as fine near the Fermi level. Our own script then continued each level linearly across its cell of that mesh, found the chemical potential at 300 K, and averaged the number of open channels over the electrons' energies. The bulk's values are calculated likewise, along the same direction. The nominal diameter and cross-section are those of a cylinder that holds the conductor's atoms at the bulk's mean volume for an atom. The excess energy is at 0 K, over as much of the bulk crystal as its atoms make. 1 fΩ m² is 10⁻¹⁵ Ω m², and one quantum is 77.5 µS.", "structure_found_by": "Of the round cuts of about this diameter through the crystal, we took the one that breaks the fewest bonds for its girth, by a count of bonds and not by DFT. It keeps r²SCAN's bulk lattice along its axis, in the shortest repeat. PBEsol relaxed all its atoms, both as cut and from a shaken start with no symmetry. The shaken one ended no lower, to within 6 meV, so r²SCAN then relaxed the other. Longer repeats and other packings weren't searched, so it needn't be the lowest form, and a real wire might reconstruct or break up. r²SCAN's relaxation has 0.1 eV of smearing, and k-points that span 40 Å or more. With those it also tried a start with parallel moments and one with mixed signs. The cell is 0.050 eV lower with moments, so it was relaxed again with them, and the other methods start from those. Each method's final run also started from larger moments, whose state is taken, with no further relaxation, if it's over 3 meV lower. r²SCAN was also searched again with its final run's settings, from parallel and mixed moments, and the lowest settled state is taken if it's over 3 meV lower, in that method alone and with no further relaxation. Another magnetic order may be lower still.", "tests": "Our sums gave free electrons' exact conductance within 1% in one, two and three dimensions, but they can miscount at a node or a small gap, usually upwards, unless the mesh there is very fine. Several metals' bulk conductances are within about 1% of those that a second code, our DFT code, gave by another method, and CoSi's and CuAl2's within 3%. A finer mesh moved most tested bulks' by at most about 1%. In six wires, of Cu, Ru, Mo, NiAl, CoSi and NbAs, a cutoff of 600 eV, 5 Å more vacuum or denser k-points in the self-consistent run moved r²SCAN's conductance by at most 1.3%, its excess energy by 0.2% and its work function by 0.09 eV (2%). Two other settings matter more. ", "lab_check": "The conductance hasn't been checked against measurements. The work functions missed our check, on 24 clean faces of ten elements, in films of 1.5 nm or more, against Derry, Kern and Worth's recommended values (as arXiv:1902.07811 quotes them). On average r²SCAN's were 0.28 eV (5.9%) off, PBEsol's 0.20 eV (4.2%) and RPBE's 0.41 eV (8.7%), mostly too low, where our mark was 5%. Their changes between faces were 38 to 43% off, against a mark of 35%, though about 89% had the right sign.", "doubts": ["Some of these results are doubtful; see the notes after them."], "results": {"r²SCAN": {"ballistic_conductance_along": {"[110]": {"in_quanta_of_2e2_over_h": 16.4, "per_area_of_the_cross_section_per_fOhm_m2": 1.73, "the_bulk's_per_fOhm_m2": 2.01, "over_the_bulk's": 0.864, "quanta_with_the_chemical_potential_shifted_by_eV": {"-0.2": 17.7, "-0.1": 17.3, "+0.1": 15.3, "+0.2": 17.4}, "percent_in_the_up_spin": 49, "conductivity_over_the_bulk's_if_all_states_had_one_lifetime": 0.623}}, "density_of_states_at_the_chemical_potential_per_eV_and_atom_of_the_conductor": 1.13, "the_bulk's_density_of_states": 0.876, "work_function_eV": 5.25, "excess_energy_eV_per_atom": 1.117, "excess_energy_per_nominal_surface_J_m2": 3.03, "moments_in_the_atoms'_spheres_muB": {"least": -0.05, "most": 0.48, "sum": 3.14}}, "PBEsol": {"lengths_scaled_by": 0.9951, "ballistic_conductance_along": {"[110]": {"in_quanta_of_2e2_over_h": 18.6, "per_area_of_the_cross_section_per_fOhm_m2": 1.99, "the_bulk's_per_fOhm_m2": 2.04, "over_the_bulk's": 0.972, "quanta_with_the_chemical_potential_shifted_by_eV": {"-0.2": 15.9, "-0.1": 17.6, "+0.1": 18.5, "+0.2": 15.2}, "percent_in_the_up_spin": 52, "conductivity_over_the_bulk's_if_all_states_had_one_lifetime": 0.602}}, "density_of_states_at_the_chemical_potential_per_eV_and_atom_of_the_conductor": 1.73, "the_bulk's_density_of_states": 0.895, "work_function_eV": 5.34, "excess_energy_eV_per_atom": 1.182, "excess_energy_per_nominal_surface_J_m2": 3.23, "moments_in_the_atoms'_spheres_muB": {"least": 0.0, "most": 0.15, "sum": 1.04}}, "RPBE": {"lengths_scaled_by": 1.0091, "ballistic_conductance_along": {"[110]": {"in_quanta_of_2e2_over_h": 17.7, "per_area_of_the_cross_section_per_fOhm_m2": 1.84, "the_bulk's_per_fOhm_m2": 1.99, "over_the_bulk's": 0.922, "quanta_with_the_chemical_potential_shifted_by_eV": {"-0.2": 16.2, "-0.1": 17.8, "+0.1": 17.4, "+0.2": 15.8}, "percent_in_the_up_spin": 53, "conductivity_over_the_bulk's_if_all_states_had_one_lifetime": 0.598}}, "density_of_states_at_the_chemical_potential_per_eV_and_atom_of_the_conductor": 1.59, "the_bulk's_density_of_states": 0.967, "work_function_eV": 5.09, "excess_energy_eV_per_atom": 0.948, "excess_energy_per_nominal_surface_J_m2": 2.52, "moments_in_the_atoms'_spheres_muB": {"least": -0.01, "most": 0.24, "sum": 1.6}}, "PBEsol+SOC": {"no_result": "It's magnetic in PBEsol, and we added spin–orbit coupling only where there are no moments."}}, "agreement_on_the_conductance_per_area": {"[110]": {"range_across_methods_as_percent_of_their_mean": 14, "it_is": "within 3% of the bulk's in at least one method"}}, "inside_the_wire": {"about": "In r²SCAN. The shares of the conductance along [110] weigh each state by its projections on the atoms' spheres, which favour d orbitals.", "a_bond_joins_atoms_of_the_ideal_cut_within_A": 3.27, "percent_of_the_bulk's_bonds_lost": 25, "mean_change_in_a_bond's_length_percent": -1.8, "widest_distance_across_between_nuclei_A": 7.9, "percent_of_atoms_that_lost_a_bond": 71, "percent_of_the_conductance_on_those": 75}, "structure_in_r²SCAN": {"repeat_A": [[2.724, 0.0, 0.0]], "currents'_directions": {"[110]": [1.0, 0.0, 0.0]}, "atoms_A": [["Ir", 0.0, 5.563, 7.235], ["Ir", 1.362, 6.354, 9.412], ["Ir", 0.0, 4.037, 9.393], ["Ir", 1.362, 3.246, 7.215], ["Ir", 1.362, 4.814, 5.019], ["Ir", 1.362, 7.902, 7.202], ["Ir", 0.0, 7.076, 5.094], ["Ir", 1.362, 4.786, 11.609], ["Ir", 0.0, 2.579, 5.065], ["Ir", 1.362, 1.698, 9.426], ["Ir", 0.0, 8.604, 9.325], ["Ir", 0.0, 7.021, 11.563], ["Ir", 0.0, 0.996, 7.303], ["Ir", 0.0, 2.524, 11.533]], "their_moments_muB": [-0.08, 0.12, -0.08, 0.12, 0.11, 0.11, 0.06, 0.11, 0.43, 0.11, 0.43, 0.43, 0.43, 0.06]}, "notes_on_the_results": {"doubts": ["It has moments in r²SCAN, unlike the bulk in these runs. r²SCAN tends to overestimate a metal's moments, so they may be too large or spurious.", "The methods differ by over half on the largest moment, which is part of their spread."]}, "run_times": ["r²SCAN relaxation of a bulk crystal, in VASP, 2 runs (1 atoms): 13 to 29 s each on 16 vCPUs (AMD EPYC).", "r²SCAN bands of a bulk crystal, in VASP (1 atoms): 200 s on 16 vCPUs (AMD EPYC).", "PBEsol relaxation of a bulk crystal, in VASP, 2 runs (1 atoms): 6 to 26 s each on 16 vCPUs (AMD EPYC).", "PBEsol bands of a bulk crystal, in VASP (1 atoms): 95 s on 16 vCPUs (AMD EPYC).", "RPBE relaxation of a bulk crystal, in VASP, 2 runs (1 atoms): 7 to 15 s each on 16 vCPUs (AMD EPYC).", "RPBE bands of a bulk crystal, in VASP (1 atoms): 379 s on 16 vCPUs (AMD EPYC).", "PBEsol bands with spin–orbit coupling of a bulk crystal, in VASP (1 atoms): 740 s on 16 vCPUs (AMD EPYC).", "PBEsol relaxation of a wire, in VASP, 2 runs (14 atoms): 112 to 158 s each on 32 vCPUs (AMD EPYC).", "r²SCAN relaxation of a wire, in VASP, 2 runs (14 atoms): 290 to 420 s each on 32 vCPUs (AMD EPYC).", "r²SCAN single point of a wire, in VASP, 5 runs (14 atoms): 261 to 448 s each on 32 vCPUs (AMD EPYC, Intel Xeon).", "r²SCAN bands of a wire, in VASP (14 atoms): 1,143 s on 32 vCPUs (AMD EPYC).", "r²SCAN single point of a bulk crystal, in VASP (1 atoms): 60 s on 16 vCPUs (AMD EPYC).", "PBEsol bands of a wire, in VASP (14 atoms): 799 s on 16 vCPUs (AMD EPYC).", "PBEsol single point of a wire, in VASP (14 atoms): 180 s on 16 vCPUs (Intel Xeon).", "PBEsol single point of a bulk crystal, in VASP (1 atoms): 30 s on 16 vCPUs (AMD EPYC).", "RPBE bands of a wire, in VASP (14 atoms): 677 s on 32 vCPUs (Intel Xeon).", "RPBE single point of a wire, in VASP (14 atoms): 238 s on 32 vCPUs (AMD EPYC).", "RPBE single point of a bulk crystal, in VASP (1 atoms): 32 s on 16 vCPUs (AMD EPYC)."]}